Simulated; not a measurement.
{"formula": "Eu2Os3B5", "space_group": "C2", "property": "Bader charges", "method": {"name": "r²SCAN, with Bader's analysis of the density", "program": "our DFT code", "known_error": "In our tests on over 100 crystals, our DFT code's and VASP's mean charges of an element differed by 0.01 e in the median, and by about 0.3 e at most, in perchlorates, where our DFT code's match a calculation with all the electrons."}, "notes": ["Sites are numbered by element in the order of the structure's list, and are given only where an element's atoms differ by 0.05 e or more.", "A Bader charge is not an oxidation state: in a salt it's usually smaller, and in an alloy it also counts how the atoms share the space.", "Our own script averages the atoms' charges, and gives any maximum of the density on a bond between two like atoms of a non-metal or metalloid to those atoms.", "Electrons between the atoms, as in an electride, count as an atom's unless the density has a maximum there.", "The values leave out spin–orbit coupling.", "The remaining notes are on the crystal's structure and ground state.", "r²SCAN puts Eu's filled 4f levels too high, which narrows the gap of a compound of divalent Eu or closes it, and its volume can be 5% too small. It also binds trivalent Eu too weakly, by about 0.6 eV for each Eu atom beyond its usual error, in our test against measurement.", "r²SCAN can choose the wrong magnetic order in a metal."], "values": {"mean_charges_e": {"Eu": 1.38, "Os": -0.44, "B": -0.29}, "charges_of_unlike_sites_e": {"Os1": -0.38, "Os2": -0.47, "B1": -0.29, "B2": -0.4, "B3": -0.18}, "mean_basin_volumes_Å3": {"Eu": 19.1, "Os": 19.3, "B": 9.3}}, "structure": {"cell": {"a": 10.685, "b": 4.059, "c": 8.054, "beta": 125.23}, "sites": [["Eu", "4c", 0.165, 0, 0.7648], ["Os", "2a", 0, 0.2157, 0], ["Os", "4c", 0.1326, 0.4848, 0.4042], ["B", "2b", 0, 0.4946, 0.5], ["B", "4c", 0.0259, 0.7223, 0.12], ["B", "4c", 0.1456, 0.0011, 0.3129]], "relaxed_in": "r²SCAN", "starting_structure": "a measured one from the Crystallography Open Database"}, "ground_state": {"method": "r²SCAN", "program": "our DFT code", "energy_above_hull_meV_per_atom": 0, "magnetic_order": "antiferromagnetic"}, "notes_on_the_results": {"notes": ["The remaining notes are on the crystal's structure and ground state.", "Spin–orbit coupling takes the ground state's density of states at the Fermi level from 0.57 to 0.70 per eV per atom."]}, "run_times": {"this_property": ["Our DFT code, r²SCAN single point with Bader charges (20 atoms, 288 k-points, spin-polarised): 74 s on 16 vCPUs (AMD EPYC)."]}}